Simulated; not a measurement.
{"formula": "La3Ni3Si7", "space_group": "Amm2", "property": "surface energy and work function", "of": {"face": "(0 0 1)", "terminations": ["half a plane of La, with Ni at 1.31 Å beneath it as cut", "half a plane of La, with Si at 0.98 Å and 2 Si at 2.44 Å beneath it as cut"]}, "method": {"name": "r²SCAN on a slab", "program": "dft", "known_error": "In our r²SCAN tests, work functions were 0.2 eV too low on average and up to 0.7 (37 faces of 16 crystals), and five elements' mean surface energies within 21% of measurement; compounds' are untested."}, "notes": ["The slab has no spin, so any moment that Ni would take up at the face is left out.", "The surface stress is rough: in our test on one face of a metal, it went from 0.8 to 1.9 N/m with the mesh and the thickness.", "The cut leaves half of one plane on each side, and a face that ends in a whole plane can have very different values.", "The cut breaks 34.4 La–Si (3.11 to 3.23 Å), 11.5 La–Ni (3.23 Å) and 5.7 Ni–Si (2.28 Å) bonds per nm², for the two new faces together.", "The slab's two sides differ, so its energy and stress are their means, and any pair of numbers is in the order of the terminations.", "The slab is bare and stoichiometric. A learned potential (PET-OMat) chose its cut and starting positions, from which r²SCAN relaxed it, with its middle held. A reconstruction may have been missed, and no other thickness was tried."], "structure": {"cell": {"a": 4.221, "b": 4.129, "c": 26.175}, "sites": [["La", "2a", 0, 0, 0], ["La", "2a", 0, 0, 0.3672], ["La", "2b", 0.5, 0, 0.682], ["Ni", "2a", 0, 0, 0.1321], ["Ni", "2b", 0.5, 0, 0.548], ["Ni", "2b", 0.5, 0, 0.8135], ["Si", "2a", 0, 0, 0.2192], ["Si", "2a", 0, 0, 0.5899], ["Si", "2a", 0, 0, 0.7753], ["Si", "2b", 0.5, 0, 0.0902], ["Si", "2b", 0.5, 0, 0.2748], ["Si", "2b", 0.5, 0, 0.4581], ["Si", "2b", 0.5, 0, 0.9059]], "relaxed_in": "r²SCAN", "starting_structure": "a calculated one from the Materials Project", "slab": {"atoms": 26, "thickness_A": 13.1, "surface_cell": {"a": 5.9, "b": 5.9, "gamma": 88.7}}}, "values": {"mean_surface_energy_J_per_m2": 1.57, "work_function_eV": [1.73, 2.72], "mean_tensile_surface_stress_averaged_over_directions_N_per_m": 0.6, "outer_atoms_move_out_from_slab_middle_A": [{"La": -0.4}, {"La": -0.31}]}, "ground_state": {"method": "r²SCAN", "program": "dft", "energy_above_hull_meV_per_atom": 0, "magnetic_order": "none"}, "notes_on_the_results": {"notes": ["Another cut of this face gives 1.5 J/m², as the mean of its two sides."]}, "run_times": {"this_property": ["The learned potential PET-OMat, first guess at the structure, which DFT may not use (13 atoms): 8 s on 4 vCPUs (AMD EPYC).", "The learned potential PET-OMat, screening and relaxations of candidate slabs, 4 runs (at most 112 atoms): from 26 s (1 face) to 3.5 min (16 faces) on 16 vCPUs, summing to 5.7 min.", "r²SCAN relaxation in a fixed cell, 5 runs (cell with vacuum): from 19 s (13 atoms, 81 k-points, 4 steps) to 2.6 min (78 atoms, 15 k-points, 6 steps) on 16 vCPUs (Intel Xeon), summing to 5.7 min.", "r²SCAN single point, 8 runs: from 20 s (13 atoms, 910 k-points) to 3.2 min (78 atoms, 35 k-points, cell with vacuum) on 16 vCPUs, summing to 11 min.", "r²SCAN single point, 2 runs: 4.2 min (13 atoms, 1,120 k-points) and 5.2 min (26 atoms, 560 k-points) on 4 vCPUs (Intel Xeon).", "Together these used 6.6 vCPU-hours.", "These runs were for 5 cuts of its faces together."]}}